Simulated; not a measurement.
{"formula": "MgCdS2", "space_group": "P3m1", "property": "band gap", "method": {"name": "HSE06, without phonons or spin–orbit coupling, but for the values that name the coupling", "program": "dft", "known_error": "In our tests on 150 semiconductors to which it gave 1 to 4 eV, HSE06 missed the measured gap by 0.3 eV on average, and was up to about 1 eV too narrow in ionic ones."}, "caution": "The crystal's structure or ground state is in some doubt; see the notes after the results.", "structure": {"cell": {"a": 3.899, "c": 6.571}, "sites": [["Mg", "1a", 0, 0, 0], ["Cd", "1b", "1/3", "2/3", 0.4708], ["S", "1b", "1/3", "2/3", 0.8431], ["S", "1c", "2/3", "1/3", 0.2771]], "relaxed_in": "r²SCAN", "starting_structure": "a calculated one from the Alexandria database"}, "values": {"band_gap_eV": 2.7, "gap_type": "direct", "valence_top_at": "Γ", "conduction_bottom_at": "Γ", "least_direct_gap_eV": 2.7, "band_gap_with_spin_orbit_eV": 2.68}, "ground_state": {"method": "r²SCAN", "program": "dft", "energy_above_hull_meV_per_atom": 86, "band_gap_eV": 2.25, "magnetic_order": "none"}, "notes_on_the_results": {"notes": ["The gap with spin–orbit coupling is HSE06's, less the 0.02 eV that the coupling takes from the gap in r²SCAN on this structure.", "The remaining notes are on the crystal's structure and ground state.", "Another structure of this formula, one built by analogy in space group P-4m2, lies 68 meV per atom below the crystal."]}, "run_times": {"this_property": ["HSE06 single point (4 atoms, 144 k-points): 7 s on 16 vCPUs (AMD EPYC).", "r²SCAN+SOC single point with band energies (4 atoms, 144 k-points, with a search for the band edges over many further k-points): 6 s on 16 vCPUs (AMD EPYC).", "Together these used 3.5 vCPU-minutes.", "Of these, the runs added for a study of the band edges with spin–orbit coupling (methods run: r²SCAN+SOC) used 96 vCPU-seconds.", "A calculation may also rest on runs that weren't added for it."]}}